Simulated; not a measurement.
{"material": "amorphous Si₂N₂O", "defect": "Cu in place of Si", "method": "These results are calculated by density functional theory, in the hybrid HSE06 unless a key names another functional. The film is modelled by 6 periodic cells, with no surface, which were chosen from 32 for a low energy, a wide gap and few dangling bonds. First the learned potential PET-MAD-S 1.6 quenched 1 from the melt at about 60 K/ps, with springs to keep hot anions from pairing; learned NEP potentials quenched 5 from the melt at about 4 K/ps and a chosen density, with springs against gas molecules, and the learned PET-MAD-S 1.6 annealed those. r²SCAN then aged each by keeping whichever of over 100 local disturbances lowered it, and r²SCAN+rVV10 relaxed it to zero stress. Plain r²SCAN then relaxed its atoms once more. Each site is a random Si atom of a cell. The film only relaxes about the defect, and isn't melted or annealed with it, so an impurity that was there during growth may be bonded otherwise. Our plane-wave PAW DFT code relaxed each charge at fixed volume and spin, first in r²SCAN (500 eV) from distorted starts and from the neighbouring charges' structures, and then in HSE06 (450 eV) from the best of those, at the k-point (¼, ¼, ¼), with Γ too for the band edges. Spin–orbit coupling and zero-point motion are left out. Charged cells have Kumagai and Oba's correction, and vertical levels that of Gake et al., both in our own code, with the film's dielectric constants from perturbation theory in r²SCAN, at Γ in one to three of its cells. A carrier that is trapped away from the defect gets a point charge of its own, even in a neutral cell. Where such a neutral has one pair and no spin, the defect's point charge is shifted by the dipole of the ions' moves. With a distant carrier the correction is rough, and can be off by more than the error stated below.", "known_error": "In our tests, mostly on vacancies, H and main-group guests in oxides and nitrides, a site's thermodynamic level in HSE06 moved by 0.05 eV in VASP at the same structures (root mean square), by 0.2 in a cell four times as large, and by 0.2 with 60% more starts, which moved a mean of six sites by 0.1. Most hardly moved, and a few by 1 eV or more. Those starts moved HSE06's vertical levels by 0.4 eV, and formation energies in both HSE06 and r²SCAN by 0.2, apart from two sites in Si₃N₄. Where we compared them, HSE06's gaps of such cells lay from about 1.5 eV under measured ones (SiO₂ and AlN) to about 1 over (Nb₂O₅), so whether a level near an edge is in a real film's gap isn't settled.", "check_against_measurements": "We found no measured level of an identified defect in an amorphous nitride. In HSE06, eleven vertical levels in amorphous oxides were 0.9 eV from measured absorption, photoemission and detrapping energies (root mean square), which misses our bar of 0.6, though an absorption also has the attraction that these leave out. The error in a change was 1.2 eV, against 2.1 for predicting none. HSE06's thermodynamic levels in two silicate glasses failed against redox potentials in melts: under 80% of pairs were in order, and changes were worse than predicting none. A melt compensates each charge and these cells don't, and the errors follow the defect's charge, by about 1 eV for each unit.", "definitions": "A level is the Fermi level at which two relaxed charges are equal in energy, whatever barrier lies between them. A vertical level keeps the atoms of its first charge, and has no attraction between electron and hole. Each method's edges are its own highest filled and lowest empty levels of the same cell with nothing added. They can be tail states, and they and the film's own traps can lie on the miscoordinated atoms that a fast quench leaves. U is the level at which a charge gains an electron less that at which it loses one. It is given only at sites where every carrier is on or beside the defect, and the spin on the Cu changes in both steps with no bond between anions made or broken, so its mean needn't be the difference of the mean levels. A carrier counts as spread if under about half of it lies in a sphere of 15 atoms' volume. So small a cell can't hold a shallow, hydrogen-like state. A state with no unpaired electron is spin-restricted. Some vertical levels' final states were also tried with two unpaired electrons, of parallel or opposed spins, and the lowest that is on or beside the defect counts. Each method has its own state of each charge, which is the lowest that it found before any correction, except that one with a spread carrier has to be 0.7 eV lower to count, and one with a carrier trapped elsewhere 0.5 eV. Charges that weren't tried can be lower, as the film itself can trap further carriers. A bond is any contact within 0.45 Å of the covalent radii's sum that no third atom bridges at over 80°. But two cations, or two anions, that have two N or O neighbours in common count as bonded only if they share a filled orbital near the gap. Formation energies have the Fermi level at the method's own valence edge, and exchange atoms with fcc Cu and Si. They leave out what the glass itself gained, where undoing the defect shows a gain. If the Cu held all the change, its formal valence would be the charge plus 4.", "charges_tried": ["0", "−1", "−2"], "charges_left_out_as_too_large_for_the_cell": ["−3"], "sites": 6, "levels": [{"charges": "0/−1", "above_valence_edge_in_hse06_ev": {"mean": 0.89, "standard_deviation": 0.25, "sites": 6}, "below_conduction_edge_in_hse06_ev": {"mean": 3.8, "standard_deviation": 0.32, "sites": 6}, "above_valence_edge_by_site_in_hse06_ev": [1.0, 0.61, 0.78, 1.14, 0.62, 1.17], "above_valence_edge_where_all_carriers_are_on_or_beside_the_defect_in_hse06_ev": {"mean": 0.91, "standard_deviation": 0.28, "sites": 5}, "above_valence_edge_in_r2scan_ev": {"mean": 0.43, "standard_deviation": 0.34, "sites": 6}, "notes_on_hse06": ["At 2 of the 6 sites the spin changes on the atoms beside the Cu, and hardly on the Cu itself.", "At 1 of the 6 sites a carrier lies mainly on the film's atoms beyond the defect's first neighbours at charge 0, in a trap that the film has anyway or that the defect made."]}, {"charges": "−1/−2", "above_valence_edge_in_hse06_ev": {"mean": 2.01, "standard_deviation": 0.56, "sites": 6}, "below_conduction_edge_in_hse06_ev": {"mean": 2.68, "standard_deviation": 0.45, "sites": 6}, "above_valence_edge_by_site_in_hse06_ev": [2.17, 1.95, 1.11, 2.64, 1.67, 2.49], "above_valence_edge_in_r2scan_ev": {"mean": 1.76, "standard_deviation": 0.54, "sites": 6}, "notes_on_hse06": ["At 3 of the 6 sites the spin changes on the atoms beside the Cu, and hardly on the Cu itself."]}], "vertical_levels": [{"from_charge": "0", "to_charge": "−1", "above_valence_edge_in_hse06_ev": {"mean": 1.72, "standard_deviation": 0.29, "sites": 5}, "below_conduction_edge_in_hse06_ev": {"mean": 3.06, "standard_deviation": 0.36, "sites": 5}, "above_valence_edge_by_site_in_hse06_ev": [1.72, 1.46, null, 1.9, 1.4, 2.09], "notes_on_hse06": ["At 1 of the 6 sites there is no value, as a carrier lay away from the defect, the orbital nearest the gap wasn't the defect's, the changed state wasn't found on it, or a calculation failed. Any mean leaves such sites out."]}, {"from_charge": "−1", "to_charge": "0", "above_valence_edge_in_hse06_ev": {"mean": 0.4, "standard_deviation": 0.06, "sites": 3}, "below_conduction_edge_in_hse06_ev": {"mean": 4.45, "standard_deviation": 0.29, "sites": 3}, "above_valence_edge_by_site_in_hse06_ev": [0.35, null, null, 0.47, null, 0.38], "notes_on_hse06": ["At 3 of the 6 sites there is no value, as a carrier lay away from the defect, the orbital nearest the gap wasn't the defect's, the changed state wasn't found on it, or a calculation failed. Any mean leaves such sites out."]}, {"from_charge": "−1", "to_charge": "−2", "above_valence_edge_in_hse06_ev": {"mean": 2.86, "standard_deviation": 0.48, "sites": 6}, "below_conduction_edge_in_hse06_ev": {"mean": 1.82, "standard_deviation": 0.41, "sites": 6}, "above_valence_edge_by_site_in_hse06_ev": [2.92, 2.74, 2.14, 3.48, 2.58, 3.28]}, {"from_charge": "−2", "to_charge": "−1", "above_valence_edge_in_hse06_ev": {"mean": 1.26, "standard_deviation": 0.5, "sites": 6}, "below_conduction_edge_in_hse06_ev": {"mean": 3.42, "standard_deviation": 0.39, "sites": 6}, "above_valence_edge_by_site_in_hse06_ev": [1.46, 1.25, 0.45, 1.73, 0.93, 1.75]}], "u_by_charge_in_hse06_ev": {"−1": {"mean": 1.34, "sites": 1}}, "states_in_hse06": [{"charge": "0", "sites_by_where_its_carriers_lie": {"on or beside the defect": 5, "some trapped elsewhere in the film": 1}, "sites_where_it_is_the_lowest_of_the_charges_tried_somewhere_in_the_gap": 6, "sites_by_unpaired_electrons": {"1": 5, "3": 1}, "sites_by_element_with_most_spin": {"N": 3, "Cu": 3}, "the_guests_spin_and_bonds_are_of": "the 5 of these sites with no carrier elsewhere", "spin_on_the_added_Cu_where_the_state_has_unpaired_electrons": {"mean": 0.37, "standard_deviation": 0.54, "sites": 5}, "bonds_of_the_added_Cu": {"N": {"mean_number": 3.4, "mean_length_angstrom": 1.97}, "O": {"mean_number": 1.2, "mean_length_angstrom": 1.89}}, "formation_energy_in_r2scan_ev": {"mean": 7.16, "standard_deviation": 0.72, "sites": 6}}, {"charge": "−1", "sites_by_where_its_carriers_lie": {"on or beside the defect": 6}, "sites_where_it_is_the_lowest_of_the_charges_tried_somewhere_in_the_gap": 6, "sites_by_unpaired_electrons": {"2": 5, "0": 1}, "sites_by_element_with_most_spin": {"Cu": 5}, "spin_on_the_added_Cu_where_the_state_has_unpaired_electrons": {"mean": 0.84, "standard_deviation": 0.12, "sites": 5}, "bonds_of_the_added_Cu": {"N": {"mean_number": 3.2, "mean_length_angstrom": 1.95}, "O": {"mean_number": 1.2, "mean_length_angstrom": 1.91}}, "formation_energy_in_r2scan_ev": {"mean": 7.59, "standard_deviation": 0.52, "sites": 6}}, {"charge": "−2", "sites_by_where_its_carriers_lie": {"on or beside the defect": 6}, "sites_where_it_is_the_lowest_of_the_charges_tried_somewhere_in_the_gap": 6, "sites_by_unpaired_electrons": {"1": 6}, "sites_by_element_with_most_spin": {"Cu": 6}, "spin_on_the_added_Cu_where_the_state_has_unpaired_electrons": {"mean": 0.69, "standard_deviation": 0.06, "sites": 6}, "bonds_of_the_added_Cu": {"N": {"mean_number": 3.0, "mean_length_angstrom": 1.99}, "O": {"mean_number": 1.2, "mean_length_angstrom": 1.93}}, "formation_energy_in_r2scan_ev": {"mean": 9.35, "standard_deviation": 0.51, "sites": 6}}], "film": {"cells": 6, "atoms_in_a_cell": {"N": 44, "O": 22, "Si": 44}, "atoms_of_all_its_cells_by_number_of_bonds_in_r2scan": {"N": {"2": 3, "3": 257, "4": 4}, "O": {"2": 128, "3": 4}, "Si": {"4": 259, "5": 5}}, "density_in_r2scan_rvv10_g_per_cm3": 2.84, "static_dielectric_constant_in_r2scan": 6.31, "electronic_dielectric_constant_in_r2scan": 3.33, "gap_in_hse06_ev": 4.68, "gap_in_r2scan_ev": 3.73, "cells_found_to_trap_one_hole_stably_with_nothing_added_in_hse06": "6 of 6", "level_of_that_hole_above_valence_edge_in_hse06_ev": {"mean": 0.44, "standard_deviation": 0.3, "sites": 6}, "cells_found_to_trap_one_electron_stably_with_nothing_added_in_hse06": "6 of 6", "level_of_that_electron_above_valence_edge_in_hse06_ev": {"mean": 3.75, "standard_deviation": 0.5, "sites": 6}}, "run_times": ["a batch of r²SCAN relaxations in our DFT code, 71 runs (110 atoms): 11 to 1,057 s each on 16 vCPUs (AMD EPYC, Intel Xeon).", "a batch of r²SCAN single points in our DFT code, 6 runs (110 atoms): 8 to 13 s each on 16 vCPUs (AMD EPYC).", "a batch of HSE06 relaxations in our DFT code, 32 runs (110 atoms): 53 to 2,112 s each on 16 vCPUs (AMD EPYC).", "a batch of HSE06 single points in our DFT code, 12 runs (110 atoms): 23 to 820 s each on 16 vCPUs (AMD EPYC).", "a further r²SCAN relaxation in our DFT code, 13 runs (110 atoms): 164 to 329 s each on 4 vCPUs (Intel Xeon).", "a further HSE06 single point in our DFT code, with no result (110 atoms): 2 s on 8 vCPUs (Intel Xeon).", "a further HSE06 single point in our DFT code, 5 runs (110 atoms): 300 to 831 s each on 8 vCPUs (Intel Xeon).", "a further r²SCAN relaxation in our DFT code (110 atoms): 166 s on 16 vCPUs (Intel Xeon).", "a further r²SCAN relaxation in our DFT code, 4 runs (110 atoms): 106 to 194 s each on 8 vCPUs (Intel Xeon).", "a further HSE06 relaxation in our DFT code, 3 runs (110 atoms): 207 to 451 s each on 16 vCPUs (Intel Xeon)."]}